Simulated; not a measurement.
{"formula": "Ti3TaC4", "space_group": "Cmmm", "property": "vacancy", "of": {"defect": "Ta vacancy", "charge": 0}, "method": {"name": "r²SCAN supercell, relaxed in a fixed cell", "program": "dft", "known_error": "In 25 pure metals the vacancy's energy was 0.3 eV from the measured one on average and up to 1.1 eV off; no alloy or metallic compound was checked, and of magnetic compounds only two oxides, whose O vacancies were 0.3 and 0.9 eV too high."}, "notes": ["It is in a supercell of 72 atoms that repeats every 9.3 Å.", "In the compound the chemical potential of Ta is at most its element's, and wherever it is lower, the vacancy costs less by as much.", "The values leave out spin–orbit coupling."], "structure": {"cell": {"a": 6.172, "b": 8.722, "c": 3.09}, "sites": [["Ti", "2a", 0, 0, 0], ["Ti", "4f", 0.25, 0.25, 0.5], ["Ta", "2b", 0.5, 0, 0], ["C", "4h", 0.2478, 0, 0.5], ["C", "4i", 0, 0.249, 0]], "relaxed_in": "r²SCAN", "starting_structure": "a calculated one from the Alexandria database"}, "values": {"formation_energy_with_its_atom_put_in_its_element_eV": 6.94, "the_same_with_no_atom_moved_eV": 8.34, "may_be_far_lower_in_a_larger_supercell": true, "element_as": "bcc Ta (space group Im-3m)", "change_of_net_moment_muB": 0.0}, "ground_state": {"method": "r²SCAN", "program": "dft", "energy_above_hull_meV_per_atom": 3, "magnetic_order": "none"}, "notes_on_the_results": {"notes": ["Relaxing moves the nearest atoms: 6 C by 0.25 to 1.43 Å inwards. That counts only the distance from the site, and the whole move is up to 2.32 Å. The distances that shorten by 0.4 Å or more, to under 3.6 Å, are 4 C–C from 3.10 to 1.49 Å, 1 C–C from 4.38 to 1.51 Å, 2 C–Ti from 3.78 to 2.43 Å, 4 C–Ti from 4.88 to 2.84 Å, 4 C–Ta from 3.79 to 3.20 Å, 2 C–Ti from 4.88 to 3.60 Å and 8 more, which may include new bonds.", "A learned potential (PET-OMat) gave DFT its first guess. It also pushed the atoms around this vacancy to look for other minima, and the lowest that it reached in that way led DFT to a higher form. Three further starting structures for DFT had two opposite C inside the vacancy as a dimer, which published calculations find lowest in rock-salt carbides of Ti, Zr, Hf and V, though not of Nb or Ta (Smirnova et al., arXiv:2310.04841). One of those gave the lowest form. In our tests on two such carbides, the dimer fell by 1.6 and 1.9 eV against the symmetric vacancy between supercells of 64 and 216 atoms. So a lone vacancy may cost less than it does here, and dimers in unlike supercells can't be compared closely. Also relaxed: the same site from a starting structure with a dimer, 0.45 eV higher (its largest move is C's 2.32 Å and its shortest new contact is C–C at 1.49 Å); the same site from a pushed guess, 0.61 eV higher (its largest move is C's 2.00 Å and its shortest new contact is C–C at 1.42 Å); the same site from its first guess, 0.69 eV higher (its largest move is C's 0.08 Å); the same site from a starting structure with a dimer, 0.74 eV higher. That comparison is only on the relaxation's coarser k-points."]}, "run_times": {"this_property": ["The learned potential PET-OMat, relaxations of a supercell with a vacancy (71 atoms, 1 defect position): 43 s on 16 vCPUs (AMD EPYC).", "r²SCAN relaxation in a fixed cell, 6 runs (3×3×3 k-mesh): from 35 s (72 atoms, 5 steps) to 70 s (71 atoms, 6 steps) on 16 vCPUs (AMD EPYC), summing to 4.7 min.", "r²SCAN single point, 13 runs: from 24 s (71 atoms, 3×3×3 k-mesh) to 3.0 min (71 atoms, 245 k-points) on 16 vCPUs (AMD EPYC), summing to 15 min.", "r²SCAN single point (8 atoms, 243 k-points): 16 s on 4 vCPUs (AMD EPYC).", "Together these used 5.4 vCPU-hours.", "Its runs, timed or not, include those on the perfect crystal, but not any shared ones behind its element's energy."]}}